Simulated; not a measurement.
{"formula": "Hf2Pd2Zn3", "space_group": "C2/m", "property": "Bader charges", "method": {"name": "r²SCAN, with Bader's analysis of the density", "program": "our DFT code", "known_error": "In our tests on over 100 crystals, our DFT code's and VASP's mean charges of an element differed by 0.01 e in the median, and by about 0.3 e at most, in perchlorates, where our DFT code's match a calculation with all the electrons."}, "notes": ["Sites are numbered by element in the order of the structure's list, and are given only where an element's atoms differ by 0.05 e or more.", "A Bader charge is not an oxidation state: in a salt it's usually smaller, and in an alloy it also counts how the atoms share the space.", "Our own script averages the atoms' charges, and gives any maximum of the density on a bond between two like atoms of a non-metal or metalloid to those atoms.", "Electrons between the atoms, as in an electride, count as an atom's unless the density has a maximum there.", "The values leave out spin–orbit coupling."], "values": {"mean_charges_e": {"Hf": 1.62, "Pd": -1.37, "Zn": -0.16}, "charges_of_unlike_sites_e": {"Zn1": 0.04, "Zn2": -0.26}, "mean_basin_volumes_Å3": {"Hf": 14.9, "Pd": 20.8, "Zn": 14.6}}, "structure": {"cell": {"a": 9.127, "b": 4.291, "c": 6.279, "beta": 110.45}, "sites": [["Hf", "4i", 0.3542, 0, 0.2342], ["Pd", "4i", 0.3504, 0, 0.7962], ["Zn", "2a", 0, 0, 0], ["Zn", "4i", 0.1097, 0, 0.4322]], "relaxed_in": "r²SCAN", "starting_structure": "a calculated one from the Alexandria database"}, "ground_state": {"method": "r²SCAN", "program": "our DFT code", "energy_above_hull_meV_per_atom": 22, "magnetic_order": "none"}, "run_times": {"this_property": ["Our DFT code, r²SCAN single point with Bader charges (7 atoms, 864 k-points): 20 s on 16 vCPUs (AMD EPYC)."]}}